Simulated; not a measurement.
{"formula": "LaBiO2S", "space_group": "P2_1/m", "property": "electronic permittivity and Born charges", "method": {"name": "HSE06 perturbation theory, with the ions held, on the structure from r²SCAN", "program": "dft", "known_error": "In our tests of HSE06 on 19 crystals without moments, the electronic permittivity was typically 2% from the measured one, and at worst 35% too low."}, "notes": ["The indices and the reflectance, at normal incidence, hold well below the gap and above the vibrations, and the polarisability is by Clausius and Mossotti's relation. A single permittivity is a mean over directions, and the single index and the reflectance follow from the mean electronic permittivity. The principal indices are listed lowest first, and the birefringence is their spread.", "Tensors have x along a and y in the plane of a and b, and a Born tensor is that of the atom at its site's listed position, with a row for each direction of the field. An element's sites are numbered in the structure's order.", "The structure's stability wasn't tested in HSE06.", "The values leave out spin–orbit coupling.", "The remaining notes are on the crystal's structure and ground state.", "Without spin–orbit coupling, the gap in r²SCAN of a compound of Pb, Bi or Po can be far wider than the real one, as it is in PbTe and Bi₂Te₃.", "With spin–orbit coupling a gap in r²SCAN is usually too narrow, so it needn't be nearer the real one than the gap without."], "caution": "Some of these results are doubtful; see the notes after them.", "structure": {"cell": {"a": 6.617, "b": 4.132, "c": 7.788, "beta": 106.93}, "sites": [["La", "2e", 0.2023, 0.25, 0.4309], ["Bi", "2e", 0.1867, 0.25, 0.919], ["O", "2e", 0.9801, 0.25, 0.1033], ["O", "2e", 0.9846, 0.25, 0.6383], ["S", "2e", 0.5616, 0.25, 0.2874]], "relaxed_in": "r²SCAN", "starting_structure": "a calculated one from the Alexandria database"}, "values": {"electronic_permittivity": 5.61, "refractive_index": 2.37, "principal_refractive_indices": [2.32, 2.347, 2.435], "birefringence": 0.115, "reflectance_below_the_gap": 0.165, "electronic_polarisability_Å3_per_formula_unit": 14.7, "electronic_permittivity_tensor": [[5.55, 0, -0.13], [0, 5.38, 0], [-0.13, 0, 5.88]], "born_charges_e": [{"site": "La", "mean": 4.17, "tensor": [[4.21, 0, -0.09], [0, 4.15, 0], [0.15, 0, 4.16]]}, {"site": "Bi", "mean": 4.65, "tensor": [[4.26, 0, -0.19], [0, 4.73, 0], [-0.43, 0, 4.94]]}, {"site": "O1", "mean": -2.9, "tensor": [[-2.86, 0, 0.59], [0, -3.53, 0], [0.85, 0, -2.31]]}, {"site": "O2", "mean": -3.13, "tensor": [[-2.68, 0, -0.51], [0, -3.01, 0], [-0.7, 0, -3.71]]}, {"site": "S", "mean": -2.78, "tensor": [[-2.93, 0, 0.21], [0, -2.34, 0], [0.13, 0, -3.08]]}]}, "ground_state": {"method": "r²SCAN", "program": "dft", "energy_above_hull_meV_per_atom": 43, "magnetic_order": "none"}, "notes_on_the_results": {"notes": ["Those differ slightly, which adds to the error of any difference between the runs, and can by itself fail a check.", "The field's first k-mesh was too coarse, so HSE06's response is from a finer one."]}, "run_times": {"this_property": ["HSE06 single point (10 atoms, 12 k-points): 6 s on 16 vCPUs (AMD EPYC).", "HSE06 DFPT permittivity and Born charges with their ground state (10 atoms, 12 k-points): 3.1 min on 16 vCPUs (AMD EPYC).", "r²SCAN DFPT permittivity and Born charges with their ground state (10 atoms, 12 k-points): 46 s on 4 vCPUs (Intel Xeon).", "r²SCAN DFPT permittivity and Born charges with their ground state (10 atoms, 50 k-points, further k-points of its own for the field's response): 51 s on 16 vCPUs (Intel Xeon).", "HSE06 DFPT permittivity and Born charges with their ground state (10 atoms, 50 k-points, further k-points of its own for the field's response): 60 s on 32 vCPUs (Intel Xeon).", "Together these used 99 vCPU-minutes."]}}